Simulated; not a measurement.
{"material": "La₂Sb on CdTe(001)", "family": "metallic compounds on III–V and II–VI semiconductors", "design": {"semiconductor": "CdTe", "face": "(001)", "contact": "La2Sb"}, "name": "La₂Sb on CdTe(001)", "semiconductor": "CdTe", "semiconductor_face": "(001)", "contact": "La2Sb", "contact_structure": "relaxed from COD 2106121", "contact_space_group": "I4/mmm", "spin": "none, so any magnetic order is left out", "terminating_element": null, "segregated_element": null, "method": "Periodic cells of alternating semiconductor and contact, each with two interfaces and its own orientation of the contact, which takes the strain. The learned potential PET-MAD chose each cell's endings and arrangement. Our DFT code then relaxed all but the semiconductor's middle in r²SCAN (PAW, 480 eV). A barrier joins r²SCAN's Fermi level to the bulk's HSE06 band edges through the electrostatic potential in that middle, with spin–orbit coupling in the valence edge. It and the interface energy are means of the cell's two interfaces. The interface energy is against the bulk semiconductor and the strained contact, whose strain energy is the learned potential's, at the chemical potentials given, and against the pure element for any added atoms. A relaxation has settled once its forces are under 0.12 eV/Å and the next step promises under 0.03 eV, or once they are under 0.35 eV/Å and two steps have gained under 0.03 eV.", "check_against_measurements": {"summary": "This method failed its comparison with measurements on such contacts. Against 47 published barriers of cleanly laid contacts on III–V crystals, nearly all pure metals and two on an antimony-covered face, it was 0.30 eV off (root mean square), and 0.19 eV too low on average. The difference between two contacts on one crystal was 0.22 eV off, which is worse than the 0.17 eV of predicting none, though the difference between two semiconductors under one metal did beat that. These compounds, the ordered alloys and interface energies are unchecked. So these values are this method's, and aren't known to be a real contact's.", "properties": {}}, "notes": ["a negative interface energy may mean that the two crystals gain by reacting, or may come from a free chemical potential's being put in the middle of its range. The barrier is that of the arrangements found, and another search could give a different one", "every interface is clean and at 0 K; the search lets the outer 3 to 4 Å of each crystal mix, which for a reactive metal can take up most or all of the contact, as that may be only 11 Å thick", "the search is short and can miss the lowest arrangement, and the barriers have no image lowering or band bending", "the k-mesh is shifted to leave out the zone's centre, so states at a band's very edge aren't sampled; a negative barrier means that the Fermi level lies in the band, and its size is rough", "VASP supplied the band edges' small steps from the k-mesh to the true extrema, and the spin–orbit shift", "the comparison with measurements above has no II–VI crystal; in a separate one, electron barriers on ZnS, ZnTe and CdTe were nearly 0.4 eV too low"], "caution": "Some of these results are doubtful; see the notes after them.", "electron_barrier_eV": -0.34, "hole_barrier_eV": 1.58, "hse06_band_gap_eV": 1.24, "interface_energy_J_per_m2": -1.47, "values_are": "means over the cells", "cells_without_a_result": 0, "barrier_standard_error_eV": 0.14, "barrier_standard_error_is": "from the 0.14 eV by which such a contact's cells usually scatter", "chemical_potentials_against_the_elements_eV": {"Cd": -0.57, "Te": -0.57, "La": -0.81, "Sb": -1.62}, "cells": [{"contact_face": "(001)", "contact_strains_percent": [-0.3, -0.3], "area_angstrom2": 43.0, "formula": "Cd13La14Sb6Te16", "electron_barrier_eV": -0.34, "hole_barrier_eV": 1.58, "interface_energy_J_per_m2": -1.47, "rough_electron_barriers_at_the_semiconductors_upper_and_lower_faces_from_the_field_in_its_middle_eV": [-0.26, -0.42], "depth_of_the_deepest_atom_whose_bonding_differs_from_the_bulks_angstrom": 4.9, "k_mesh": [4, 4, 1], "largest_force_eV_per_angstrom": 0.142, "relaxation_settled": false, "thickest_mixed_layer_angstrom": 1.0, "contact_atoms": 20, "contact_atoms_over_3.6_angstrom_from_the_semiconductors": 12, "structure_from_the_learned_potential": {"lattice_angstrom": [[4.639, 4.639, 0.0], [-4.639, 4.639, 0.0], [2.317, 0.106, 38.673]], "species": ["La", "La", "Te", "Te", "La", "La", "Cd", "Te", "Te", "Cd", "Cd", "Te", "Te", "Cd", "Cd", "Te", "Te", "Cd", "Cd", "Te", "Te", "Cd", "Cd", "Te", "Te", "Cd", "Cd", "Te", "Te", "Cd", "Cd", "La", "La", "Te", "Te", "Sb", "Sb", "La", "La", "La", "La", "Sb", "Sb", "La", "La", "La", "La", "Sb", "Sb"], "cartesian_positions_angstrom": [[-2.313, 4.509, -14.304], [2.326, 4.512, -14.3], [-2.311, 6.844, -11.76], [2.327, 6.811, -11.75], [-0.018, 9.164, -10.645], [0.031, 4.527, -10.643], [-2.315, 4.718, -8.551], [0.004, 6.895, -8.276], [-0.001, 2.254, -8.277], [-2.317, 2.267, -6.546], [2.321, 2.388, -6.533], [-2.32, 4.639, -4.92], [2.32, 4.639, -4.92], [4.639, 4.639, -3.28], [0.0, 4.639, -3.28], [0.0, 2.32, -1.64], [0.0, 6.959, -1.64], [2.32, 6.959, 0.0], [2.32, 2.32, 0.0], [-2.32, 4.639, 1.64], [2.32, 4.639, 1.64], [4.639, 4.639, 3.28], [0.0, 4.639, 3.28], [0.0, 2.32, 4.92], [0.0, 6.959, 4.92], [2.321, 6.95, 6.544], [2.321, 2.311, 6.544], [2.318, 4.632, 8.314], [-2.321, 4.632, 8.314], [-0.005, 2.307, 8.728], [-0.005, 6.946, 8.728], [4.634, 4.629, 10.984], [-0.005, 4.629, 10.985], [2.316, 6.946, 11.628], [-2.324, 6.946, 11.628], [-0.005, 9.261, 14.557], [-0.005, 4.622, 14.556], [2.32, 6.941, 14.757], [-2.319, 6.941, 14.757], [0.005, 9.252, 17.686], [0.005, 4.614, 17.686], [-2.316, 6.932, 18.353], [2.323, 6.932, 18.353], [2.32, 4.616, 20.963], [-2.315, 4.616, 20.963], [0.004, 6.934, 20.965], [0.003, 2.292, 20.965], [-2.317, 6.932, 23.382], [2.322, 6.934, 23.382]]}, "structure_relaxed_in_r2scan": {"lattice_angstrom": [[4.639, 4.639, 0.0], [-4.639, 4.639, 0.0], [2.319, 0.163, 38.381]], "species": ["La", "La", "Te", "Te", "La", "La", "Cd", "Te", "Te", "Cd", "Cd", "Te", "Te", "Cd", "Cd", "Te", "Te", "Cd", "Cd", "Te", "Te", "Cd", "Cd", "Te", "Te", "Cd", "Cd", "Te", "Te", "Cd", "Cd", "La", "La", "Te", "Te", "Sb", "Sb", "La", "La", "La", "La", "Sb", "Sb", "La", "La", "La", "La", "Sb", "Sb"], "cartesian_positions_angstrom": [[-2.319, 4.554, -14.212], [2.319, 4.562, -14.195], [-2.318, 6.965, -11.634], [2.319, 6.876, -11.644], [0.007, 9.251, -10.693], [-0.006, 4.61, -10.693], [-2.318, 4.628, -8.459], [-0.002, 6.941, -8.273], [0.002, 2.301, -8.273], [-2.32, 2.231, -6.589], [2.32, 2.395, -6.582], [-2.32, 4.639, -4.92], [2.32, 4.639, -4.92], [4.639, 4.639, -3.28], [0.0, 4.639, -3.28], [0.0, 2.32, -1.64], [0.0, 6.959, -1.64], [2.32, 6.959, 0.0], [2.32, 2.32, 0.0], [-2.32, 4.639, 1.64], [2.32, 4.639, 1.64], [4.639, 4.639, 3.28], [0.0, 4.639, 3.28], [0.0, 2.32, 4.92], [0.0, 6.959, 4.92], [2.32, 6.972, 6.585], [2.319, 2.333, 6.585], [2.321, 4.655, 8.315], [-2.32, 4.655, 8.315], [-0.0, 2.337, 8.675], [-0.0, 6.981, 8.674], [4.64, 4.661, 11.012], [0.001, 4.662, 11.002], [2.32, 6.981, 11.492], [-2.319, 6.981, 11.49], [0.0, 9.307, 14.445], [0.0, 4.668, 14.438], [2.319, 6.989, 14.669], [-2.32, 6.989, 14.667], [-0.0, 9.319, 17.648], [-0.0, 4.676, 17.627], [-2.317, 6.993, 18.17], [2.317, 6.993, 18.179], [1.884, 4.704, 20.959], [-1.883, 4.721, 20.957], [-0.012, 7.444, 20.667], [0.012, 1.939, 20.67], [-2.311, 7.005, 23.268], [2.313, 7.006, 23.257]]}}], "notes_on_the_results": {"notes": ["in cell 1 the two interfaces together are rich in the semiconductor's anions, as the search could choose among a face's endings and add atoms; a real contact with fewer to draw on could have another barrier", "the relaxation of cell 1 stopped before it had settled, so those values aren't a fully relaxed interface's", "the chemical potentials given are in the middle of the range that the two crystals allow; the search could add or remove atoms at those, as if from a reservoir, and the interface energy includes what that gained; had the two crystals been their only source, with pure elements left over, the same cells would give about −0.8 J/m², or less if those elements reacted in turn", "at electron barriers under 0.12 eV the Fermi level is inside r²SCAN's own conduction band, whose electrons may hold the barrier up", "the calculated gap is 0.2 to 0.4 eV narrower than the measured one"]}, "run_times": ["structure search with the learned potential PET-MAD (49 atoms): 274 s on 16 vCPUs (AMD EPYC).", "r²SCAN relaxation in our DFT code (49 atoms): 589 s on 16 vCPUs (AMD EPYC).", "r²SCAN single point in our DFT code (49 atoms): 78 s on 16 vCPUs (AMD EPYC)."]}